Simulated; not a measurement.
{"formula": "La2Pd4AgSb3", "space_group": "P-4m2", "property": "orbital make-up of the electronic states", "method": {"name": "r²SCAN, with Löwdin's projections of the states", "program": "our DFT code", "known_error": "In our tests on 61 crystals, our DFT code and VASP agreed within 0.05 eV on a centre and 1 point on a share nine times in ten, but another choice of orbitals often changes a share by 10 to 60% of itself, and typically moves a centre by 0.1 eV, or by 0.3 for an early metal's d and 0.7 for a metal's p."}, "notes": ["Our DFT code projects the states on free atoms' orbitals, made orthogonal by Löwdin's method, and our own script averages over energy, so counts and shares are approximate.", "A shell's centre is the mean energy of the middle 80% of its filled states, over all its element's atoms, and its marks are the means around their 10% and 90% points. Its count includes its share of the bonds, so a formally empty shell has one too.", "Energies are from the Fermi level, and states are counted down to −12 eV, or −17 for La 5d, Sb 5s and Sb 5p. A shell may have gaps between its marks, so its centre is a mean and needn't be a level. Weight in a distant band can pull a mark far out, and the centre too.", "Densities of states are of both spins, and are converged to about 5%, except beside narrow peaks and in dips. Those at the Fermi level are averaged over about 0.1 eV, so beside a steep edge they take in its tail.", "The rest of the states lies in shells that aren't named, such as most elements' outer s, or in no orbital, as between the atoms. Most metals' empty p shells aren't projected on, so their neighbours' counts and shares take in part of that weight.", "The d shell of La is wide enough to take in part of the neighbours' states, so its weight in the filled states and at the Fermi level can be too high.", "The f shell of La is empty in the free atom, so its count is mixed in from other states, and its weight in the filled states and at the Fermi level depends much on the projection.", "These states are calculated without spin–orbit coupling, which would split Sb 5p."], "values": {"filled_shells": {"La 5d": {"electrons_per_atom": 2.1, "centre_eV": -2.38, "lower_mark_eV": null, "upper_mark_eV": -0.3}, "La 4f": {"electrons_per_atom": 0.2, "centre_eV": -1.81, "lower_mark_eV": -4.8, "upper_mark_eV": -0.2}, "Pd 4d": {"electrons_per_atom": 9.4, "centre_eV": -3.27, "lower_mark_eV": -4.9, "upper_mark_eV": -1.7}, "Ag 4d": {"electrons_per_atom": 9.8, "centre_eV": -4.84, "lower_mark_eV": -5.6, "upper_mark_eV": -2.7}, "Sb 5s": {"electrons_per_atom": 1.5, "centre_eV": -10.05, "lower_mark_eV": -10.6, "upper_mark_eV": -5.4}, "Sb 5p": {"electrons_per_atom": 3.5, "centre_eV": -3.39, "lower_mark_eV": -5.5, "upper_mark_eV": -0.7}}, "states_at_the_fermi_level_per_eV_per_atom": 0.33, "mean_states_per_eV_per_atom_in_ranges_from_the_fermi_level": {"−1.5 to 0 eV": 0.59, "−0.3 to 0 eV": 0.43, "0 to 0.3 eV": 0.35, "0 to 1.5 eV": 0.41}, "shares_at_the_fermi_level_percent": {"La 5d": 29, "Sb 5p": 28, "Pd 4d": 24, "La 4f": 5, "Sb 5s": 2, "Ag 4d": 1, "the rest": 11}, "states_at_the_fermi_level_per_eV_per_atom_of_its_element": {"La 5d": 0.49, "La 4f": 0.088, "Pd 4d": 0.2, "Ag 4d": 0.036, "Sb 5s": 0.02, "Sb 5p": 0.31}}, "structure": {"cell": {"a": 4.589, "c": 10.607}, "sites": [["La", "2g", 0, 0.5, 0.2433], ["Pd", "1a", 0, 0, 0], ["Pd", "1b", 0.5, 0.5, 0], ["Pd", "2g", 0, 0.5, 0.6265], ["Ag", "1c", 0.5, 0.5, 0.5], ["Sb", "1d", 0, 0, 0.5], ["Sb", "2g", 0, 0.5, 0.8688]], "relaxed_in": "r²SCAN", "starting_structure": "a calculated one from the Alexandria database"}, "ground_state": {"method": "r²SCAN", "program": "our DFT code", "energy_above_hull_meV_per_atom": 13, "magnetic_order": "none"}, "notes_on_the_results": {"notes": ["Part of La 5d lies far down, among the s bands, which pull its lower mark down to −7.0 eV, so that isn't given as a value.", "Within 1.5 eV of the Fermi level the density of states, per eV and atom and averaged over about 0.1 eV, is highest (0.86) at −1.10 eV. It stays above half of that from −1.58 to −0.18 eV, which reaches beyond those 1.5 eV. Within 1.5 eV of the Fermi level it is lowest (0.33) at the Fermi level."]}, "run_times": {"this_property": ["Our DFT code, r²SCAN single point with density of states (10 atoms, 256 k-points, 1,372-point k-mesh for the density of states): 41 s on 16 vCPUs (AMD EPYC)."]}}